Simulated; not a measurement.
{"material": "amorphous SiO₂/largely crystalline HfO₂ with an oxide layer of 75% Ti and 25% Te", "family": "dipole layers between amorphous silica and largely crystalline hafnia", "design": {"dopant": "Ti", "codopant": "Te", "share": 25}, "added_cations_1e14_per_cm2": {"Te": 1.81, "Ti": 5.44}, "method": "Learned potentials made this structure. NEP89 quenched the two films, and PET-MAD relaxed them, and then, with every mass set to 25 u, melted the middle of the stack at 5000 K, held it at 3200 K for 4.5 ps, cooled it to 1400 K in 9 ps and then to 100 K, and relaxed it. r²SCAN at 500 eV (PAW, Γ point, dipole correction) then relaxed it for up to 12 steps, towards 0.12 eV/Å. Atoms tagged 0 stayed where the potentials put them, and those tagged 2 moved as one body. The undoped stacks' and crystalline oxides' values were calculated beforehand in the DFT code, with the same PAW files. A threshold shift is the vacuum step of a blank, which is the same stack with a layer of HfO₂, less this stack's.", "check_against_measurements": "This method missed its check: for six elements, differences between mean shifts were 0.32 V off, where 0.25 was allowed and predicting no change gives 0.44. That supports a large change's direction, and not its size. The other quantities are unchecked. No measured shift was compared for Te. Measured with Ti alone, in other stacks: about +0.25 V for 1 nm of its oxide (Maeng et al., Applied Physics Letters 96, 082905, 2010).", "limits": "There is no silicon channel, gate metal or fixed charge, and the layer was put at the interface by hand. The potentials have no explicit long-range electrostatics. PET-MAD's energies favour large dipoles more than r²SCAN's do, so it probably exaggerates differences between layers. The slab's free faces can set its gap. The melt's height is fixed by an assumed volume for each oxide, which the added thickness mostly repeats.", "note": "This is one small glass. Its step scatters from glass to glass by 0.6 to 1.2 V, depending on the layer, so only the mean of many is a prediction. A state's shares are as the DFT code divides it among the atoms, and another division would give other shares.", "zero_of_the_shifts": "The blank only adds HfO₂ to HfO₂, which should shift nothing, yet its vacuum step lies 0.26 ± 0.05 V from that of the stack with no layer, for an unknown cause. So the zero of these shifts is unsure by about that much, and those from the blank were mostly more negative than the measured ones.", "threshold_shift_of_all_cells_V": {"mean": -0.373, "standard_error": 0.063, "cells": 126, "mean_from_the_stack_with_no_layer": -0.104}, "r2SCAN": {"vacuum_step_hafnia_less_silica_eV": -0.939, "slab_gap_eV": 3.183, "highest_filled_state_shares": {"O": 0.95, "Si": 0.0, "Hf": 0.05, "Ti": 0.0, "Te": 0.0}, "lowest_empty_state_shares": {"O": 0.2, "Si": 0.0, "Hf": 0.02, "Ti": 0.71, "Te": 0.07}, "threshold_shift_V": -0.901, "largest_force_left_eV_per_angstrom": 0.096, "dopants": {"Te": {"effective_coordination_number": 3.11, "oxygen_bond_angstrom": 1.893, "share_of_its_oxygens_on_Si": 0.29, "share_of_its_oxygens_on_Hf": 0.14}, "Ti": {"effective_coordination_number": 4.9, "oxygen_bond_angstrom": 1.903, "share_of_its_oxygens_on_Si": 0.32, "share_of_its_oxygens_on_Hf": 0.48}}, "Si_O_Si_bridges": 43, "oxygens_on_one_Si": 10, "O_O_bonds": 0}, "structure_from_the_learned_potentials": {"cell_angstrom": [10.5, 10.5, 29.0], "elements": "O Si O Si O O Si Si O Si O Si O O O O Si O O O O Si Si O O O Si O O O O O Si O O O O Si O O O O Si O O Si Si Si O O O Si O O Si O O O O O O Si Si O O O O O Si Si Si Si O Hf O O Hf O O O Hf Hf O O O Hf O Hf O Hf O O Hf O O O O Hf O O O O O Hf Hf O O Hf Hf O O Hf Hf O Hf O O Hf O O O O O O O O Hf O Hf O Hf O O O O O O Hf O O O Hf Hf Hf O Ti Ti O O Ti O O Ti O O O O O O O Te Ti O Ti Te O O O", "tags": "001110000111110001010111100110010101011101101011111100110110000000000011112222222112121111212222121111112121222222222121111222211122121211112111111111111111111111111111", "positions_angstrom": [[10.264, 2.8, 5.3], [2.263, 7.018, 6.844], [1.956, 4.848, 11.702], [6.938, 0.34, 12.309], [4.457, 5.242, 12.711], [3.798, 2.827, 8.089], [10.419, 5.594, 7.339], [8.931, 3.667, 5.808], [3.517, 6.931, 5.841], [5.557, 6.208, 13.421], [4.426, 1.175, 9.971], [3.581, 2.536, 9.671], [8.123, 4.252, 11.457], [4.228, 8.974, 9.801], [2.628, 7.058, 8.424], [5.298, 7.05, 7.665], [6.586, 6.3, 8.257], [8.017, 9.872, 13.066], [7.691, 7.498, 8.322], [8.8, 6.576, 10.522], [1.378, 5.684, 6.661], [8.361, 9.78, 14.668], [3.84, 8.087, 15.193], [8.914, 2.436, 9.657], [0.462, 0.319, 10.77], [4.754, 1.205, 6.148], [3.985, 2.627, 6.484], [6.344, 10.204, 10.894], [7.016, 9.792, 15.58], [5.816, 10.239, 8.118], [1.142, 0.468, 5.93], [4.889, 7.583, 13.989], [9.658, 3.0, 8.37], [0.558, 6.939, 13.174], [2.437, 2.69, 5.936], [1.941, 1.469, 12.676], [10.167, 6.987, 8.116], [7.518, 5.714, 11.045], [4.057, 3.883, 10.476], [2.495, 8.757, 14.527], [7.506, 3.908, 5.022], [1.716, 8.493, 10.403], [5.226, 10.27, 9.698], [3.308, 9.922, 7.24], [10.306, 2.667, 11.751], [5.055, 7.336, 6.078], [0.598, 9.532, 9.826], [9.064, 7.496, 9.199], [6.488, 5.679, 9.769], [7.742, 1.706, 11.897], [9.606, 8.902, 9.748], [3.554, 5.137, 11.38], [1.452, 8.335, 6.336], [1.031, 9.946, 8.336], [3.076, 7.818, 9.8], [2.044, 2.306, 10.165], [5.306, 8.948, 5.854], [3.626, 6.599, 10.703], [6.761, 6.396, 12.318], [5.923, 6.235, 5.212], [10.247, 4.506, 8.522], [1.723, 9.815, 6.915], [6.281, 4.722, 5.783], [6.855, 5.044, 7.273], [4.933, 3.802, 5.855], [8.547, 2.899, 7.191], [9.44, 5.187, 6.118], [0.447, 2.175, 7.785], [0.943, 2.064, 6.215], [4.836, 10.209, 6.812], [1.084, 1.695, 11.328], [8.742, 2.759, 11.234], [2.398, 5.465, 18.349], [0.536, 9.097, 18.499], [0.682, 6.363, 23.914], [0.677, 8.805, 23.976], [9.431, 2.417, 23.553], [2.428, 6.412, 21.956], [4.177, 6.362, 23.913], [2.429, 1.165, 21.972], [2.428, 7.658, 23.545], [4.075, 4.22, 18.602], [0.461, 9.88, 13.696], [9.428, 9.137, 22.163], [7.696, 7.826, 20.077], [5.93, 2.417, 23.554], [3.051, 0.471, 18.001], [6.101, 1.362, 19.897], [9.28, 10.483, 18.21], [2.412, 6.827, 19.896], [5.925, 6.416, 21.955], [7.767, 10.439, 20.314], [0.681, 4.999, 22.438], [2.428, 3.883, 22.156], [7.679, 8.805, 23.978], [0.679, 3.561, 23.972], [7.711, 2.441, 19.63], [9.428, 7.661, 23.546], [2.123, 4.966, 14.39], [0.578, 7.738, 20.074], [5.729, 5.202, 18.208], [2.354, 2.825, 18.321], [3.585, 3.962, 16.503], [9.323, 6.541, 19.888], [4.179, 10.251, 22.454], [0.832, 10.489, 20.014], [9.431, 6.413, 21.959], [0.64, 3.974, 18.666], [7.68, 10.253, 22.456], [5.93, 3.887, 22.159], [7.68, 1.119, 23.931], [2.429, 2.414, 23.554], [0.679, 10.251, 22.455], [9.432, 3.883, 22.154], [7.682, 4.999, 22.435], [0.682, 1.118, 23.93], [4.177, 8.803, 23.974], [9.41, 1.423, 19.743], [4.18, 1.117, 23.929], [6.138, 5.348, 14.673], [4.124, 5.283, 20.316], [0.684, 4.616, 16.658], [0.639, 2.513, 20.158], [5.93, 9.141, 22.166], [7.682, 3.562, 23.969], [5.929, 1.169, 21.972], [5.928, 7.659, 23.545], [6.028, 0.024, 18.421], [7.621, 9.158, 18.602], [9.518, 5.243, 18.327], [4.178, 4.999, 22.437], [2.428, 9.138, 22.163], [7.651, 5.355, 20.362], [9.43, 1.164, 21.973], [3.533, 0.707, 14.852], [7.677, 6.364, 23.909], [5.232, 1.657, 16.361], [2.479, 1.363, 19.812], [0.667, 5.232, 20.318], [7.725, 6.541, 16.818], [4.178, 3.56, 23.97], [3.205, 1.883, 16.525], [4.295, 9.242, 18.535], [5.996, 6.553, 19.786], [0.735, 7.005, 16.025], [9.706, 6.108, 16.659], [0.555, 8.239, 14.537], [9.238, 8.439, 14.958], [5.823, 0.624, 13.452], [2.316, 5.373, 16.219], [3.489, 6.79, 16.076], [4.461, 2.538, 19.649], [5.426, 0.254, 15.261], [9.081, 0.67, 15.239], [4.515, 9.214, 16.173], [4.103, 10.492, 20.298], [5.953, 8.022, 18.283], [4.226, 7.775, 20.03], [9.41, 7.87, 18.121], [8.919, 4.937, 15.401], [7.125, 4.88, 16.227], [1.838, 0.435, 14.177], [1.296, 1.671, 15.57], [10.241, 0.946, 16.566], [0.745, 5.066, 13.152], [2.412, 8.344, 18.399], [10.033, 2.334, 17.875], [0.695, 9.898, 16.619]]}, "structure_after_r2SCAN": {"cell_angstrom": [10.5, 10.5, 29.0], "elements": "O Si O Si O O Si Si O Si O Si O O O O Si O O O O Si Si O O O Si O O O O O Si O O O O Si O O O O Si O O Si Si Si O O O Si O O Si O O O O O O Si Si O O O O O Si Si Si Si O Hf O O Hf O O O Hf Hf O O O Hf O Hf O Hf O O Hf O O O O Hf O O O O O Hf Hf O O Hf Hf O O Hf Hf O Hf O O Hf O O O O O O O O Hf O Hf O Hf O O O O O O Hf O O O Hf Hf Hf O Ti Ti O O Ti O O Ti O O O O O O O Te Ti O Ti Te O O O", "tags": "001110000111110001010111100110010101011101101011111100110110000000000011112222222112121111212222121111112121222222222121111222211122121211112111111111111111111111111111", "positions_angstrom": [[10.264, 2.8, 5.3], [2.263, 7.018, 6.844], [1.973, 4.891, 11.445], [7.07, 0.212, 12.22], [4.479, 5.188, 12.633], [3.798, 2.827, 8.089], [10.419, 5.594, 7.339], [8.931, 3.667, 5.808], [3.517, 6.931, 5.841], [5.634, 6.103, 13.313], [4.458, 1.174, 9.974], [3.614, 2.527, 9.659], [8.19, 4.151, 11.413], [4.22, 8.995, 9.784], [2.628, 7.058, 8.424], [5.298, 7.05, 7.665], [6.586, 6.3, 8.257], [8.076, 9.603, 12.864], [7.691, 7.498, 8.322], [8.862, 6.486, 10.473], [1.378, 5.684, 6.661], [8.432, 9.489, 14.455], [3.941, 7.892, 14.938], [8.97, 2.372, 9.648], [0.45, 0.309, 10.721], [4.754, 1.205, 6.148], [3.985, 2.627, 6.484], [6.388, 10.171, 10.827], [7.156, 9.448, 15.462], [5.816, 10.239, 8.118], [1.142, 0.468, 5.93], [5.047, 7.551, 13.757], [9.658, 3.0, 8.37], [0.777, 6.925, 12.972], [2.437, 2.69, 5.936], [2.125, 1.322, 12.502], [10.167, 6.987, 8.116], [7.592, 5.609, 10.99], [4.124, 3.866, 10.428], [2.637, 8.613, 14.268], [7.506, 3.908, 5.022], [1.728, 8.478, 10.396], [5.233, 10.268, 9.681], [3.308, 9.922, 7.24], [10.41, 2.622, 11.738], [5.055, 7.336, 6.078], [0.6, 9.501, 9.816], [9.067, 7.479, 9.195], [6.532, 5.624, 9.744], [7.908, 1.571, 11.894], [9.606, 8.873, 9.762], [3.591, 5.135, 11.288], [1.452, 8.335, 6.336], [1.031, 9.946, 8.336], [3.095, 7.819, 9.792], [2.065, 2.296, 10.088], [5.306, 8.948, 5.854], [3.73, 6.615, 10.655], [6.87, 6.267, 12.271], [5.923, 6.235, 5.212], [10.247, 4.506, 8.522], [1.723, 9.815, 6.915], [6.281, 4.722, 5.783], [6.855, 5.044, 7.273], [4.933, 3.802, 5.855], [8.547, 2.899, 7.191], [9.44, 5.187, 6.118], [0.447, 2.175, 7.785], [0.943, 2.064, 6.215], [4.836, 10.209, 6.812], [1.16, 1.64, 11.258], [8.841, 2.672, 11.225], [2.586, 5.12, 17.97], [0.756, 8.712, 18.161], [0.885, 5.958, 23.535], [0.88, 8.4, 23.597], [9.634, 2.012, 23.174], [2.63, 6.008, 21.576], [4.38, 5.957, 23.534], [2.631, 0.76, 21.592], [2.63, 7.254, 23.166], [4.251, 3.854, 18.22], [0.577, 9.71, 13.466], [9.631, 8.732, 21.783], [7.882, 7.45, 19.66], [6.133, 2.012, 23.174], [3.102, 0.109, 17.68], [6.293, 0.986, 19.525], [9.49, 10.091, 17.84], [2.605, 6.444, 19.533], [6.128, 6.012, 21.576], [7.96, 10.047, 19.922], [0.884, 4.595, 22.058], [2.631, 3.478, 21.777], [7.882, 8.4, 23.598], [0.882, 3.157, 23.593], [7.909, 2.052, 19.253], [9.631, 7.256, 23.167], [2.057, 4.655, 14.047], [0.772, 7.362, 19.717], [5.897, 4.839, 17.762], [2.544, 2.511, 18.021], [3.664, 3.642, 16.108], [9.502, 6.171, 19.523], [4.382, 9.847, 22.074], [1.01, 10.104, 19.679], [9.634, 6.008, 21.58], [0.802, 3.608, 18.321], [7.883, 9.848, 22.077], [6.133, 3.483, 21.779], [7.883, 0.715, 23.551], [2.632, 2.01, 23.175], [0.882, 9.847, 22.075], [9.635, 3.478, 21.775], [7.885, 4.594, 22.056], [0.885, 0.713, 23.551], [4.38, 8.398, 23.595], [9.589, 1.019, 19.397], [4.383, 0.712, 23.55], [6.144, 5.282, 14.612], [4.339, 4.89, 19.922], [0.807, 4.279, 16.336], [0.806, 2.132, 19.809], [6.133, 8.736, 21.787], [7.885, 3.157, 23.589], [6.132, 0.764, 21.592], [6.131, 7.254, 23.166], [6.209, -0.351, 18.056], [7.784, 8.771, 18.168], [9.668, 4.834, 18.012], [4.381, 4.594, 22.058], [2.631, 8.733, 21.784], [7.83, 4.978, 19.98], [9.632, 0.759, 21.594], [3.757, 0.437, 14.604], [7.88, 5.96, 23.529], [5.355, 1.411, 16.244], [2.648, 1.012, 19.476], [0.882, 4.855, 19.95], [7.903, 6.181, 16.662], [4.381, 3.155, 23.591], [3.308, 1.583, 16.241], [4.461, 8.881, 18.221], [6.193, 6.178, 19.404], [0.892, 6.675, 15.731], [9.878, 5.774, 16.366], [0.67, 8.122, 14.433], [9.326, 8.165, 14.709], [6.049, 0.533, 13.428], [2.423, 5.068, 15.848], [3.581, 6.505, 15.653], [4.659, 2.17, 19.268], [5.588, 0.016, 15.158], [9.142, 0.401, 14.978], [4.617, 8.945, 15.992], [4.299, 10.132, 19.934], [6.101, 7.653, 17.926], [4.416, 7.394, 19.697], [9.646, 7.479, 17.762], [9.03, 4.78, 15.016], [7.265, 4.59, 15.956], [2.052, 0.137, 13.886], [1.452, 1.279, 15.308], [10.382, 0.56, 16.245], [0.71, 5.075, 12.852], [2.61, 7.954, 18.042], [10.24, 1.935, 17.525], [0.795, 9.422, 16.205]]}, "run_times": ["melt and quench of 2 cells with the learned potential PET-MAD, 64 runs (168 atoms): 2,744 to 5,994 s each on 4 vCPUs (AMD EPYC, Intel Xeon).", "r²SCAN relaxation, 128 runs (168 atoms): 97 to 1,153 s each on 16 vCPUs (AMD EPYC, Intel Xeon).", "HSE06 single point, 4 runs (168 atoms): 422 to 689 s each on 16 vCPUs (AMD EPYC, Intel Xeon)."]}